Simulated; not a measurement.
{"formula": "Cu2HgGeSe2S2", "space_group": "C2", "property": "a calculation that gave no result", "of": {"calculation": "the study of a defect in DD-RSH-CAM", "settings": {"put": "vacancy", "on": "Se"}}, "method": {"name": "the study of a defect in DD-RSH-CAM, for the crystal as relaxed in r²SCAN", "program": "dft"}, "notes": ["The remaining notes are on the crystal's structure and ground state.", "The ground state's two gaps alone don't show whether spin–orbit coupling has inverted the bands.", "r²SCAN puts Cu's and Ag's filled d levels too high, so such a compound's gap is typically 0.6 to 1.1 eV too narrow, and can close."], "structure": {"cell": {"a": 12.11, "b": 5.64, "c": 5.656, "beta": 117.1}, "sites": [["Cu", "4c", 0.2505, 0, 0.2803], ["Hg", "2a", 0, 0.5024, 0], ["Ge", "2b", 0, 0.0176, 0.5], ["Se", "4c", 0.1398, 0.7805, 0.8652], ["S", "4c", 0.1323, 0.234, 0.4036]], "relaxed_in": "r²SCAN", "starting_structure": "a calculated one from the Open Quantum Materials Database"}, "ground_state": {"method": "r²SCAN", "program": "dft", "energy_above_hull_meV_per_atom": 19, "magnetic_order": "none"}, "notes_on_the_results": {"notes": ["In r²SCAN the crystal has almost no gap, so it has no permittivity from which to take a share of exact exchange."]}}